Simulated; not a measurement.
{"material": "amorphous SiO₂/largely crystalline HfO₂ with an oxide layer of 50% Be and 50% Ga", "family": "dipole layers between amorphous silica and largely crystalline hafnia", "design": {"dopant": "Be", "codopant": "Ga", "share": 50}, "added_cations_1e14_per_cm2": {"Be": 3.63, "Ga": 3.63}, "method": "Learned potentials made this structure. NEP89 quenched the two films, and PET-MAD relaxed them, and then, with every mass set to 25 u, melted the middle of the stack at 5000 K, held it at 3200 K for 4.5 ps, cooled it to 1400 K in 9 ps and then to 100 K, and relaxed it. r²SCAN at 500 eV (PAW, Γ point, dipole correction) then relaxed it for up to 12 steps, towards 0.12 eV/Å. Atoms tagged 0 stayed where the potentials put them, and those tagged 2 moved as one body. The undoped stacks' and crystalline oxides' values were calculated beforehand in the DFT code, with the same PAW files. A threshold shift is the vacuum step of a blank, which is the same stack with a layer of HfO₂, less this stack's.", "check_against_measurements": "This method missed its check: for six elements, differences between mean shifts were 0.32 V off, where 0.25 was allowed and predicting no change gives 0.44. That supports a large change's direction, and not its size. The other quantities are unchecked. No measured shift was compared for Be. No measured shift was compared for Ga.", "limits": "There is no silicon channel, gate metal or fixed charge, and the layer was put at the interface by hand. The potentials have no explicit long-range electrostatics. PET-MAD's energies favour large dipoles more than r²SCAN's do, so it probably exaggerates differences between layers. The slab's free faces can set its gap. The melt's height is fixed by an assumed volume for each oxide, which the added thickness mostly repeats.", "note": "This is one small glass. Its step scatters from glass to glass by 0.6 to 1.2 V, depending on the layer, so only the mean of many is a prediction. A state's shares are as the DFT code divides it among the atoms, and another division would give other shares.", "zero_of_the_shifts": "The blank only adds HfO₂ to HfO₂, which should shift nothing, yet its vacuum step lies 0.26 ± 0.05 V from that of the stack with no layer, for an unknown cause. So the zero of these shifts is unsure by about that much, and those from the blank were mostly more negative than the measured ones.", "threshold_shift_of_all_cells_V": {"mean": 0.03, "standard_error": 0.076, "cells": 126, "mean_from_the_stack_with_no_layer": 0.293}, "r2SCAN": {"vacuum_step_hafnia_less_silica_eV": -2.135, "slab_gap_eV": 2.926, "highest_filled_state_shares": {"O": 0.95, "Si": 0.02, "Hf": 0.0, "Ga": 0.01, "Be": 0.01}, "lowest_empty_state_shares": {"O": 0.41, "Si": 0.01, "Hf": 0.04, "Ga": 0.52, "Be": 0.01}, "threshold_shift_V": 0.513, "largest_force_left_eV_per_angstrom": 0.111, "dopants": {"Be": {"effective_coordination_number": 3.48, "oxygen_bond_angstrom": 1.636, "share_of_its_oxygens_on_Si": 0.17, "share_of_its_oxygens_on_Hf": 0.83}, "Ga": {"effective_coordination_number": 3.92, "oxygen_bond_angstrom": 1.857, "share_of_its_oxygens_on_Si": 0.27, "share_of_its_oxygens_on_Hf": 0.73}}, "Si_O_Si_bridges": 45, "oxygens_on_one_Si": 6, "O_O_bonds": 0}, "structure_from_the_learned_potentials": {"cell_angstrom": [10.5, 10.5, 28.0], "elements": "O Si O Si O O O Si Si Si Si O O O O O O O Si O O O O O O O O Si Si O O O Si Si Si Si O O O O O Si O Si Si O O Si O O O Si Si Si O O Si O O O O O O O O O O Si Si O O Si O O O O Hf O Hf O Hf O O O O O O O Hf O O O O Hf O Hf Hf Hf Hf Hf O O O O O O O O Hf Hf O O O O O O O O Hf Hf O O Hf O Hf O O Hf O Hf O Hf O O Hf O Hf O Hf Hf O Hf O O O Ga Be O Ga O O O O Be O Ga O O Be Ga Be O", "tags": "111000110111011110001100110111010010110011110001111000000001000001000001122112111111121221121221221122221211112111222112122222222112112122121122111111111111111111", "positions_angstrom": [[8.625, 4.816, 12.43], [0.955, 2.581, 13.445], [6.122, 2.641, 9.566], [8.991, 2.382, 6.357], [5.299, 9.043, 7.256], [9.316, 6.219, 5.271], [0.968, 1.014, 13.069], [7.729, 0.858, 11.631], [4.609, 7.704, 7.839], [1.658, 4.61, 11.369], [5.23, 2.212, 10.881], [1.793, 0.224, 10.558], [9.418, 9.768, 7.618], [0.391, 9.195, 12.264], [6.907, 5.653, 9.631], [3.004, 5.089, 12.157], [4.33, 5.137, 9.542], [3.86, 3.095, 8.144], [1.38, 1.75, 6.716], [6.755, 5.609, 5.264], [1.043, 3.263, 11.957], [4.912, 7.596, 9.442], [10.026, 8.776, 5.27], [5.055, 3.831, 6.005], [5.177, 3.439, 11.973], [8.323, 1.398, 10.191], [8.08, 2.36, 7.711], [5.456, 6.171, 10.054], [9.505, 5.802, 11.547], [9.031, 7.338, 11.835], [10.437, 7.407, 7.469], [6.064, 0.946, 11.504], [5.292, 5.45, 5.937], [2.692, 6.386, 6.288], [2.736, 0.998, 9.496], [8.342, 5.941, 8.897], [5.368, 6.094, 11.688], [9.453, 5.458, 9.928], [0.071, 2.704, 6.629], [8.96, 0.892, 5.653], [1.951, 4.348, 9.785], [1.587, 10.325, 12.151], [0.624, 5.796, 11.752], [9.565, 8.824, 11.438], [9.948, 10.167, 6.12], [8.339, 5.241, 7.456], [8.464, 3.611, 5.438], [7.321, 1.694, 8.964], [8.317, 9.833, 11.721], [2.94, 9.78, 12.777], [2.291, 2.999, 14.244], [4.161, 2.634, 6.622], [5.199, 0.071, 7.771], [8.218, 5.172, 5.837], [0.951, 0.298, 6.118], [2.693, 2.35, 5.951], [10.4, 7.28, 5.838], [2.547, 5.174, 7.381], [3.906, 0.121, 8.749], [10.148, 8.784, 9.908], [8.208, 7.57, 8.738], [5.4, 6.366, 7.304], [3.919, 6.022, 5.254], [6.625, 0.3, 8.479], [1.715, 1.569, 8.279], [3.67, 1.952, 10.488], [4.995, 1.237, 6.645], [9.597, 8.398, 8.468], [3.162, 4.442, 8.709], [3.12, 7.67, 7.182], [1.366, 6.71, 5.436], [4.58, 4.866, 12.418], [5.532, 4.467, 16.891], [1.88, 9.667, 22.742], [1.881, 6.169, 22.746], [6.302, 9.878, 15.487], [4.212, 4.418, 18.572], [1.878, 2.666, 22.742], [6.814, 9.881, 17.588], [0.31, 6.199, 19.011], [4.059, 1.202, 18.683], [3.019, 6.119, 18.742], [2.795, 2.815, 18.991], [5.55, 6.057, 19.054], [2.292, 8.012, 17.202], [4.285, 4.419, 20.733], [7.715, 8.018, 17.212], [9.534, 4.425, 20.731], [3.031, 7.918, 22.318], [5.45, 9.597, 19.083], [10.352, 7.162, 16.679], [9.538, 7.917, 20.733], [1.405, 9.24, 14.918], [3.027, 0.917, 22.315], [6.806, 0.92, 20.929], [1.648, 5.925, 17.259], [0.445, 9.667, 21.213], [5.696, 6.169, 21.217], [3.823, 8.064, 18.638], [9.402, 7.915, 18.519], [9.531, 0.924, 20.73], [1.56, 4.419, 20.928], [9.571, 9.671, 22.681], [9.569, 2.671, 22.682], [5.106, 7.78, 17.118], [9.573, 6.169, 22.688], [7.161, 3.771, 14.862], [7.931, 4.174, 17.501], [2.048, 10.098, 16.678], [9.519, 4.542, 18.642], [6.81, 4.42, 20.927], [0.471, 4.224, 17.25], [10.39, 2.627, 19.095], [3.753, 10.022, 15.461], [4.281, 0.918, 20.732], [7.132, 6.168, 22.745], [4.322, 9.67, 22.69], [5.427, 0.923, 17.224], [6.65, 2.749, 16.581], [8.277, 0.919, 22.314], [0.229, 9.533, 18.996], [4.322, 6.166, 22.686], [8.281, 7.918, 22.317], [1.565, 7.918, 20.926], [3.027, 4.416, 22.316], [7.129, 2.671, 22.743], [6.812, 7.917, 20.928], [5.692, 2.67, 21.216], [7.131, 9.667, 22.743], [9.586, 0.725, 18.605], [2.991, 9.974, 18.518], [5.693, 9.668, 21.217], [7.963, 1.213, 17.375], [8.285, 9.68, 18.939], [0.442, 2.669, 21.213], [8.309, 6.224, 18.884], [8.279, 4.419, 22.316], [1.556, 0.918, 20.926], [5.462, 8.099, 15.228], [0.444, 6.17, 21.217], [5.454, 2.759, 19.042], [6.83, 6.112, 17.485], [4.287, 7.924, 20.735], [4.319, 2.668, 22.685], [5.073, 2.147, 15.245], [3.45, 2.938, 15.556], [5.017, 0.526, 15.634], [2.836, 1.599, 16.835], [0.854, 7.611, 15.233], [3.805, 7.696, 14.234], [8.136, 1.76, 12.863], [0.494, 0.94, 17.153], [10.166, 3.078, 14.271], [3.019, 9.223, 14.166], [3.015, 4.323, 16.825], [1.382, 2.623, 17.693], [1.922, 6.142, 15.113], [4.624, 5.11, 14.068], [6.072, 4.975, 14.882], [8.522, 3.385, 13.557], [3.306, 6.227, 14.338], [6.536, 6.406, 15.34]]}, "structure_after_r2SCAN": {"cell_angstrom": [10.5, 10.5, 28.0], "elements": "O Si O Si O O O Si Si Si Si O O O O O O O Si O O O O O O O O Si Si O O O Si Si Si Si O O O O O Si O Si Si O O Si O O O Si Si Si O O Si O O O O O O O O O O Si Si O O Si O O O O Hf O Hf O Hf O O O O O O O Hf O O O O Hf O Hf Hf Hf Hf Hf O O O O O O O O Hf Hf O O O O O O O O Hf Hf O O Hf O Hf O O Hf O Hf O Hf O O Hf O Hf O Hf Hf O Hf O O O Ga Be O Ga O O O O Be O Ga O O Be Ga Be O", "tags": "111000110111011110001100110111010010110011110001111000000001000001000001122112111111121221121221221122221211112111222112122222222112112122121122111111111111111111", "positions_angstrom": [[8.792, 4.699, 12.348], [1.197, 2.466, 13.424], [6.161, 2.602, 9.561], [8.991, 2.382, 6.357], [5.299, 9.043, 7.256], [9.316, 6.219, 5.271], [1.232, 0.895, 13.084], [7.81, 0.772, 11.587], [4.609, 7.704, 7.839], [1.783, 4.556, 11.397], [5.287, 2.12, 10.857], [1.793, 0.199, 10.515], [9.418, 9.768, 7.618], [0.47, 9.138, 12.259], [6.925, 5.617, 9.616], [3.146, 5.03, 12.178], [4.346, 5.118, 9.54], [3.86, 3.095, 8.144], [1.38, 1.75, 6.716], [6.755, 5.609, 5.264], [1.223, 3.173, 11.95], [4.922, 7.582, 9.443], [10.026, 8.776, 5.27], [5.055, 3.831, 6.005], [5.292, 3.336, 11.945], [8.38, 1.33, 10.151], [8.08, 2.36, 7.711], [5.477, 6.152, 10.024], [9.623, 5.753, 11.511], [9.145, 7.272, 11.878], [10.437, 7.407, 7.469], [6.145, 0.866, 11.478], [5.292, 5.45, 5.937], [2.692, 6.386, 6.288], [2.743, 0.997, 9.482], [8.342, 5.941, 8.897], [5.468, 6.034, 11.66], [9.515, 5.502, 9.889], [0.071, 2.704, 6.629], [8.96, 0.892, 5.653], [1.984, 4.331, 9.803], [1.717, 10.213, 12.087], [0.738, 5.736, 11.764], [9.642, 8.757, 11.434], [9.948, 10.167, 6.12], [8.339, 5.241, 7.456], [8.464, 3.611, 5.438], [7.355, 1.666, 8.954], [8.364, 9.731, 11.683], [3.106, 9.59, 12.537], [2.543, 2.891, 14.187], [4.161, 2.634, 6.622], [5.199, 0.071, 7.771], [8.218, 5.172, 5.837], [0.951, 0.298, 6.118], [2.693, 2.35, 5.951], [10.4, 7.28, 5.838], [2.547, 5.174, 7.381], [3.906, 0.121, 8.749], [10.2, 8.725, 9.903], [8.208, 7.57, 8.738], [5.4, 6.366, 7.304], [3.919, 6.022, 5.254], [6.625, 0.3, 8.479], [1.715, 1.569, 8.279], [3.71, 1.908, 10.496], [4.995, 1.237, 6.645], [9.597, 8.398, 8.468], [3.162, 4.442, 8.709], [3.12, 7.67, 7.182], [1.366, 6.71, 5.436], [4.74, 4.766, 12.367], [5.978, 4.398, 16.586], [2.441, 9.507, 22.436], [2.442, 6.009, 22.44], [6.76, 9.718, 15.15], [4.701, 4.296, 18.275], [2.439, 2.506, 22.437], [7.309, 9.681, 17.258], [0.828, 6.037, 18.733], [4.552, 1.047, 18.385], [3.53, 5.967, 18.483], [3.321, 2.676, 18.729], [6.062, 5.951, 18.752], [2.823, 7.842, 16.962], [4.846, 4.259, 20.427], [8.25, 7.852, 16.898], [10.096, 4.265, 20.426], [3.592, 7.758, 22.012], [6.013, 9.417, 18.808], [10.802, 7.017, 16.449], [10.099, 7.757, 20.427], [1.803, 9.061, 14.744], [3.588, 0.757, 22.009], [7.367, 0.76, 20.623], [2.124, 5.808, 17.01], [1.006, 9.507, 20.907], [6.257, 6.009, 20.911], [4.378, 7.894, 18.344], [9.903, 7.769, 18.232], [10.092, 0.764, 20.424], [2.121, 4.259, 20.622], [10.132, 9.511, 22.375], [10.13, 2.511, 22.377], [5.648, 7.726, 16.807], [10.134, 6.009, 22.382], [7.483, 3.65, 14.733], [8.379, 4.008, 17.283], [2.534, 9.92, 16.442], [10.011, 4.386, 18.349], [7.371, 4.26, 20.621], [0.952, 4.083, 16.972], [10.924, 2.47, 18.806], [4.193, 9.859, 15.161], [4.842, 0.758, 20.427], [7.693, 6.008, 22.44], [4.883, 9.51, 22.384], [5.897, 0.695, 16.927], [7.078, 2.567, 16.427], [8.838, 0.759, 22.008], [0.764, 9.388, 18.678], [4.883, 6.006, 22.38], [8.842, 7.758, 22.011], [2.126, 7.758, 20.621], [3.588, 4.256, 22.011], [7.69, 2.511, 22.438], [7.373, 7.757, 20.623], [6.253, 2.51, 20.91], [7.692, 9.507, 22.437], [10.092, 0.58, 18.29], [3.535, 9.805, 18.257], [6.254, 9.508, 20.912], [8.438, 1.059, 17.103], [8.804, 9.524, 18.61], [1.003, 2.509, 20.908], [8.821, 6.078, 18.591], [8.84, 4.259, 22.01], [2.117, 0.758, 20.62], [5.88, 7.966, 14.864], [1.005, 6.01, 20.911], [6.006, 2.613, 18.642], [7.34, 5.986, 17.182], [4.848, 7.764, 20.43], [4.88, 2.508, 22.379], [5.505, 1.983, 15.005], [3.914, 2.815, 15.277], [5.47, 0.359, 15.339], [3.343, 1.433, 16.594], [1.156, 7.443, 14.916], [4.141, 7.55, 14.005], [8.302, 1.63, 12.816], [0.995, 0.796, 16.858], [10.395, 2.944, 14.231], [3.358, 9.045, 13.922], [3.472, 4.175, 16.582], [1.9, 2.496, 17.388], [2.235, 5.991, 14.869], [4.853, 4.948, 14.015], [6.346, 4.804, 14.85], [8.781, 3.255, 13.447], [3.602, 6.098, 14.138], [6.93, 6.275, 15.059]]}, "run_times": ["melt and quench of 2 cells with the learned potential PET-MAD, 64 runs (162 atoms): 2,162 to 5,181 s each on 4 vCPUs (AMD EPYC, Intel Xeon).", "r²SCAN relaxation, 127 runs (162 atoms): 99 to 544 s each on 16 vCPUs (AMD EPYC, Intel Xeon).", "HSE06 single point, 4 runs (162 atoms): 390 to 727 s each on 16 vCPUs (AMD EPYC, Intel Xeon)."]}